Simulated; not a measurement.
{"formula": "CsAgPdF6", "space_group": "P312", "property": "band gap", "method": {"name": "HSE06, without phonons or spin–orbit coupling, but for the values that name the coupling", "program": "dft", "known_error": "We have no test on such crystals, and in our tests on nine compounds of Pd, Pt or Ir without moments, none an oxide, fluoride or chloride, HSE06 missed the measured gap by 0.3 eV on average, either way."}, "notes": ["If this gap lies between the filled and the empty d levels of Pd, excitations within that shell can absorb light far below it.", "HSE06's band edges were sought on its k-mesh, at points where the ground state's bands lie at or near their edges, and where its own levels pointed to a narrower gap. So a place that symmetry doesn't fix is usually taken from those bands, and is only rough.", "Coordinates of k are in the reciprocal axes of the conventional cell."], "structure": {"cell": {"a": 5.978, "c": 6.052}, "sites": [["Cs", "1a", 0, 0, 0], ["Ag", "1d", "1/3", "2/3", 0.5], ["Pd", "1f", "2/3", "1/3", 0.5], ["F", "6l", 0.4051, 0.0618, 0.678]], "relaxed_in": "r²SCAN", "starting_structure": "a calculated one from the Alexandria database"}, "values": {"band_gap_eV": 2.98, "gap_type": "indirect, but nearly direct", "valence_top_at": "Γ", "conduction_bottom_at": "near k = (0.66, −0.33, 0.03)", "least_direct_gap_eV": 3.01, "least_direct_gap_at": "near k = (0.66, −0.33, 0.03)", "band_gap_with_spin_orbit_eV": 2.89}, "ground_state": {"method": "r²SCAN", "program": "dft", "energy_above_hull_meV_per_atom": 39, "band_gap_eV": 1.59, "magnetic_order": "none"}, "notes_on_the_results": {"notes": ["The gap with spin–orbit coupling is HSE06's, less the 0.09 eV that the coupling takes from the gap in r²SCAN on this structure."]}, "run_times": {"this_property": ["HSE06 single point with band energies (9 atoms, 4×4×4 k-mesh, bands at 3 k-points): 30 s on 16 vCPUs (Intel Xeon).", "r²SCAN+SOC single point with band energies (9 atoms, 4×4×4 k-mesh, with a search for the band edges over many further k-points): 31 s on 16 vCPUs (Intel Xeon).", "Together these used 16 vCPU-minutes.", "Of these, the runs added for a study of the band edges with spin–orbit coupling (methods run: r²SCAN+SOC) used 8.3 vCPU-minutes.", "A calculation may also rest on runs that weren't added for it."]}}